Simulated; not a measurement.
{"formula": "Bi2Sn3Te6", "space_group": "R-3m", "property": "Bader charges", "method": {"name": "r²SCAN+rVV10, with Bader's analysis of the density", "program": "our DFT code", "known_error": "In our tests on over 100 crystals, our DFT code's and VASP's mean charges of an element differed by 0.01 e in the median, and by about 0.3 e at most, in perchlorates, where our DFT code's match a calculation with all the electrons."}, "notes": ["Sites are numbered by element in the order of the structure's list, and are given only where an element's atoms differ by 0.05 e or more.", "A Bader charge is not an oxidation state: in a salt it's usually smaller, and in an alloy it also counts how the atoms share the space.", "Our own script averages the atoms' charges, and gives any maximum of the density on a bond between two like atoms of a non-metal or metalloid to those atoms.", "The values leave out spin–orbit coupling.", "The remaining notes are on the crystal's structure and ground state.", "Without spin–orbit coupling, the gap in r²SCAN+rVV10 of a compound of Pb, Bi or Po can be far wider than the real one, as it is in PbTe and Bi₂Te₃.", "With spin–orbit coupling a gap in r²SCAN+rVV10 is usually too narrow, so it needn't be nearer the real one than the gap without."], "values": {"mean_charges_e": {"Bi": 0.75, "Sn": 0.7, "Te": -0.6}, "charges_of_unlike_sites_e": {"Te1": -0.68, "Te2": -0.43, "Te3": -0.69}, "mean_basin_volumes_Å3": {"Bi": 27.7, "Sn": 25.6, "Te": 38.8}}, "structure": {"cell": {"a": 4.439, "c": 64.201}, "sites": [["Bi", "6c", 0, 0, 0.4512], ["Sn", "3a", 0, 0, 0], ["Sn", "6c", 0, 0, 0.2756], ["Te", "6c", 0, 0, 0.0861], ["Te", "6c", 0, 0, 0.1893], ["Te", "6c", 0, 0, 0.3621]], "relaxed_in": "r²SCAN+rVV10", "starting_structure": "a calculated one, made by putting other elements into a structure from the Materials Project or the Crystallography Open Database and relaxing it with the learned potential PET-OMat"}, "ground_state": {"method": "r²SCAN+rVV10", "program": "our DFT code", "energy_above_hull_meV_per_atom": 3, "magnetic_order": "none"}, "run_times": {"this_property": ["Our DFT code, r²SCAN+rVV10 single point with Bader charges (11 atoms, 169 k-points): 26 s on 4 vCPUs (AMD EPYC)."]}}